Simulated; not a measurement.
{"formula": "C13H9MnNO5", "space_group": "Imma", "property": "surface energy and band edges", "of": {"face": "(1 0 1)", "terminations": ["H, with C (out of 3 C) at 0.67 Å, 2 H at 0.79 Å, 2 C (out of C2O2H2) at 1.10 Å and O at 1.74 Å beneath it as cut", "2 H, with O2H2 (out of C2O2H2) at 0.46 Å, 2 C (out of 3 C) at 0.85 Å, 2 C at 1.12 Å, 2 C at 1.39 Å and C2O2 at 1.67 Å beneath it as cut"]}, "method": {"name": "r²SCAN+rVV10 on a slab", "program": "dft"}, "notes": ["The cut isn't flat, but goes round some atoms.", "The cut breaks 2.6 Mn–O (2.13 Å) bonds per nm², for the two new faces together.", "The slab's two sides differ, so its energy and stress are their means, and any pair of numbers is in the order of the terminations.", "The slab is bare and stoichiometric. A learned potential (PET-OMat) chose its cut.", "The remaining notes are on the crystal's structure and ground state.", "Without a U, the gap in r²SCAN+rVV10 of a compound with moments on an open d shell can be several times too narrow.", "r²SCAN+rVV10 can choose the wrong magnetic order, or give one to a crystal that really has none."], "caution": "Some of these results are doubtful; see the notes after them.", "structure": {"cell": {"a": 7.184, "b": 19.56, "c": 9.202}, "sites": [["N", "4e", 0, 0.25, 0.5176], ["H", "4e", 0, 0.25, 0.9331], ["H", "8h", 0, 0.1455, 0.5191], ["H", "8h", 0, 0.14, 0.7937], ["H", "16j", 0.2033, 0.0605, 0.455], ["Mn", "4c", 0.25, 0.25, 0.25], ["C", "4e", 0, 0.25, 0.8157], ["C", "8h", 0, 0.0678, 0.0483], ["C", "8h", 0, 0.1413, 0.0957], ["C", "8h", 0, 0.1897, 0.5889], ["C", "8h", 0, 0.1889, 0.7385], ["C", "16j", 0.1677, 0.0335, 0.0242], ["O", "4e", 0, 0.25, 0.3736], ["O", "16j", 0.156, 0.1699, 0.1118]], "relaxed_in": "r²SCAN+rVV10", "starting_structure": "a measured one from the Crystallography Open Database", "slab": {"atoms": 174, "thickness_A": 17.0, "surface_cell": {"a": 11.39, "b": 11.39, "gamma": 118.3}}}, "values": {"mean_surface_energy_J_per_m2": null, "ionisation_energy_eV": null, "electron_affinity_eV": null}, "ground_state": {"method": "r²SCAN+rVV10", "program": "dft", "energy_above_hull_meV_per_atom": 252, "magnetic_order": "antiferromagnetic"}, "notes_on_the_results": {"notes": ["As cut, the slab seems to have an electric field inside, from a polar cut or from charge that passes between its sides, and it wasn't relaxed. Another termination of this face needn't have one. Such a field tilts a slab's levels, and makes its energy depend on its thickness. So its figures are unreliable, and none is given as a value."], "on_the_method": {"known_error": "None applies, since it gives no value."}}, "run_times": {"this_property": ["The learned potential PET-OMat, first guess at the structure, which DFT may not use (58 atoms): 18 s on 4 vCPUs (AMD EPYC).", "The learned potential PET-OMat, screening and relaxations of candidate slabs, 10 runs: from 9 s (at most 96 atoms) to 15 min (at most 200 atoms, 11 faces) on 16 vCPUs (AMD EPYC), summing to 56 min.", "r²SCAN+rVV10 single point, 23 runs (spin-polarised): from 15 s (58 atoms, 20 k-points) to 10 min (290 atoms, 6 k-points, cell with vacuum) on 16 vCPUs (AMD EPYC), summing to 76 min.", "r²SCAN+rVV10 single point, 4 runs (spin-polarised, cell with vacuum): from 8.1 min (290 atoms, 18 k-points) to 29 min (174 atoms, 64 k-points) on 32 vCPUs, summing to 66 min.", "r²SCAN+rVV10 relaxation in a fixed cell, 6 runs (spin-polarised, cell with vacuum): from 2.5 min (116 atoms, 4 k-points, 10 steps) to 20 min (174 atoms, 4 k-points, 23 steps) on 16 vCPUs (AMD EPYC), summing to 71 min.", "r²SCAN+rVV10 relaxation in a fixed cell (290 atoms, 8 k-points, spin-polarised, cell with vacuum, 21 steps): 17 min on 32 vCPUs (AMD EPYC).", "r²SCAN+rVV10 single point with band energies, 3 runs (spin-polarised): from 15 s (58 atoms, 16 k-points, bands at 1 k-point) to 19 min (290 atoms, 6 k-points, bands at 14 k-points, cell with vacuum) on 16 vCPUs (AMD EPYC), summing to 23 min.", "r²SCAN+rVV10 single point with band energies (290 atoms, 18 k-points, bands at 9 k-points, spin-polarised, cell with vacuum): 11 min on 32 vCPUs (AMD EPYC).", "HSE06 single point with band energies (58 atoms, 16 k-points, bands at 2 k-points, spin-polarised): 54 s on 32 vCPUs (AMD EPYC).", "HSE06 single point (116 atoms, 4 k-points, spin-polarised, cell with vacuum): 4.1 min on 16 vCPUs (AMD EPYC).", "HSE06 single point (174 atoms, 6 k-points, spin-polarised, cell with vacuum): 23 min on 32 vCPUs (Intel Xeon).", "Together these used 124 vCPU-hours.", "These runs were for 7 cuts of its faces together."]}}